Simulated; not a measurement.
{"formula": "La3Zn3Ge2SbO14", "space_group": "P321", "property": "spin–orbit splittings at the band edges", "method": {"name": "r²SCAN with spin–orbit coupling", "program": "dft", "known_error": "In our tests on 11 semiconductors with no atom heavier than tellurium, r²SCAN's split-off energies were typically 5% under the measured ones (in Carrier and Wei, arXiv:cond-mat/0403409), while its gaps are usually too narrow, and its spin splittings have had only one test against measurement (Sakano et al., arXiv:1205.3005)."}, "notes": ["The bands, and so the gap, were made self-consistent with spin–orbit coupling, with no atom moved.", "The remaining notes are on the crystal's structure and ground state.", "The gap in r²SCAN is typically 20 to 30% too narrow, by our tests."], "values": {"r²SCAN_gap_without_the_coupling_eV": 3.55, "r²SCAN_gap_with_the_coupling_eV": 3.55, "valence_top_at": "H", "conduction_bottom_at": "Γ", "valence_spin_splitting_meV": 0, "conduction_spin_splitting_meV": 0, "conduction_spin_splitting_coefficient_α_eV_Å": "under 0.05"}, "structure": {"cell": {"a": 8.328, "c": 5.238}, "sites": [["La", "3e", 0.4214, 0, 0], ["Zn", "3f", 0.7633, 0, 0.5], ["Ge", "2d", "1/3", "2/3", 0.5501], ["Sb", "1a", 0, 0, 0], ["O", "2d", "1/3", "2/3", 0.2169], ["O", "6g", 0.0837, 0.2238, 0.2192], ["O", "6g", 0.1516, 0.681, 0.6993]], "relaxed_in": "r²SCAN", "starting_structure": "a calculated one from the Materials Project"}, "ground_state": {"method": "r²SCAN", "program": "dft", "energy_above_hull_meV_per_atom": 3, "magnetic_order": "none"}, "notes_on_the_results": {"notes": ["Without the coupling, neither edge is a threefold level that lies clear of the other bands, so no split-off energy is given.", "Spins at the valence edge: the band's two branches lie within 1 meV of each other. The edge is a valley away from the k-points at which time reversal makes them meet, so it has no linear coefficient.", "Spins at the conduction edge: the band's two branches lie within 1 meV of each other. Near Γ they have no splitting that is linear in k, or one with a coefficient under 0.05 eV Å."]}, "run_times": {"this_property": ["r²SCAN+SOC single point with band energies (23 atoms, 36 k-points, with a search for the band edges over many further k-points): 47 s on 16 vCPUs (AMD EPYC)."]}}